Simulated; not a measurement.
{"material": "amorphous SiO₂/largely crystalline HfO₂ with an oxide layer of Lu, at 3.6×10¹⁴ cations/cm²", "family": "thinner and thicker dipole layers between amorphous silica and largely crystalline hafnia", "design": {"dopant": "Lu", "codopant": null, "share": 50, "cations": 4}, "added_cations_1e14_per_cm2": {"Lu": 3.63}, "method": "Learned potentials made this structure. NEP89 quenched the two films, and PET-MAD relaxed them, and then, with every mass set to 25 u, melted the middle of the stack at 5000 K, held it at 3200 K for 4.5 ps, cooled it to 1400 K in 9 ps and then to 100 K, and relaxed it. r²SCAN at 500 eV (PAW, Γ point, dipole correction) then relaxed it for up to 12 steps, towards 0.12 eV/Å. Atoms tagged 0 stayed where the potentials put them, and those tagged 2 moved as one body. The undoped stacks' and crystalline oxides' values were calculated beforehand in the DFT code, with the same PAW files. A threshold shift is the vacuum step of a blank, which is the same stack with a layer of HfO₂, less this stack's. The blank's layer has as many cations as this one. What HSE06 adds to the blank is taken from a blank with eight. No cell was tested for whether bonds still join the silica to the hafnia.", "check_against_measurements": "At this dose the method failed its check. With La, Al and Y, mean shifts from the blank were 0.165 V off, where predicting no shift gives 0.166, though the three came out in the measured order. From the stack with no layer, which wasn't the check's zero, they were 0.05 V off. The measured values were interpolated or scaled from other doses, and the other elements and quantities are unchecked at this one. No measured shift was compared for Lu.", "limits": "There is no silicon channel, gate metal or fixed charge, and the layer was put at the interface by hand. The potentials have no explicit long-range electrostatics. PET-MAD's energies favour large dipoles more than r²SCAN's do, so it probably exaggerates differences between layers. The slab's free faces can set its gap. The melt's height is fixed by an assumed volume for each oxide, which the added thickness mostly repeats.", "note": "This is one small glass. Its step scatters from glass to glass by 0.6 to 1.2 V, depending on the layer, so only the mean of many is a prediction. A state's shares are as the DFT code divides it among the atoms, and another division would give other shares.", "zero_of_the_shifts": "The blank only adds HfO₂ to HfO₂, which should shift nothing, yet its vacuum step lies 0.21 ± 0.05 V from that of the stack with no layer, for an unknown cause. So the zero of these shifts is unsure by about that much, and those from the blank were mostly more negative than the measured ones. This layer's mean shift is negative from the blank and positive from the stack with no layer, so the calculation doesn't show which way it moves a threshold.", "threshold_shift_of_all_cells_V": {"mean": -0.047, "standard_error": 0.087, "cells": 128, "mean_from_the_stack_with_no_layer": 0.166}, "r2SCAN": {"vacuum_step_hafnia_less_silica_eV": -0.955, "slab_gap_eV": 4.191, "highest_filled_state_shares": {"O": 0.92, "Si": 0.0, "Hf": 0.05, "Lu": 0.03}, "lowest_empty_state_shares": {"O": 0.49, "Si": 0.03, "Hf": 0.07, "Lu": 0.41}, "threshold_shift_V": -0.105, "largest_force_left_eV_per_angstrom": 0.113, "dopants": {"Lu": {"effective_coordination_number": 5.0, "oxygen_bond_angstrom": 2.233, "share_of_its_oxygens_on_Si": 0.5, "share_of_its_oxygens_on_Hf": 0.56}}, "Si_O_Si_bridges": 44, "oxygens_on_one_Si": 8, "O_O_bonds": 0}, "structure_from_the_learned_potentials": {"cell_angstrom": [10.5, 10.5, 28.0], "elements": "O O Si O O O O Si Si O O Si O O O Si O O Si Si Si O O Si O O O Si O O Si Si O O O O O Si Si O O O Si Si O O Si O O Si O O O O O O O O O Si O Si Si O O O O Si Si O O Si Hf O O O Hf Hf O O O Hf O Hf O Hf Hf O O Hf Hf O O O O Hf O O O O Hf Hf O Hf Hf O O O O O O O O O Hf Hf Hf Hf O O O O O Hf O O Hf O O O O Hf O O O Hf Hf O O O Hf O O O O Lu O O Lu Lu O Lu O O", "tags": "1000101110101100011011011111001100111011010100010001010111100101000010001122121211112122222221222112121221121122111212221221111111121222112212211111111111", "positions_angstrom": [[9.586, 2.792, 10.569], [0.514, 7.755, 8.247], [7.578, 5.099, 6.285], [5.448, 2.96, 7.639], [9.864, 5.522, 14.716], [6.96, 9.418, 6.068], [9.829, 7.236, 12.596], [8.634, 3.247, 11.786], [2.523, 0.641, 9.576], [1.35, 4.02, 5.701], [8.178, 7.525, 14.535], [0.034, 3.964, 6.685], [1.228, 1.557, 9.676], [4.656, 9.367, 9.77], [3.249, 5.728, 5.931], [6.077, 6.374, 8.539], [7.47, 6.648, 5.711], [9.964, 6.237, 10.078], [10.199, 1.316, 10.253], [3.808, 7.034, 6.695], [5.513, 2.626, 11.268], [7.084, 3.086, 11.35], [5.039, 7.69, 5.866], [7.84, 9.128, 14.542], [1.271, 5.728, 11.922], [10.219, 0.498, 11.619], [5.677, 1.093, 10.738], [5.578, 5.947, 11.693], [6.71, 7.757, 7.972], [0.316, 5.029, 7.877], [6.006, 10.341, 9.793], [3.712, 9.249, 11.091], [4.504, 6.445, 8.069], [2.979, 3.756, 7.772], [8.895, 2.613, 13.264], [2.84, 0.157, 11.15], [9.035, 4.836, 12.059], [4.164, 3.02, 8.596], [10.158, 5.964, 11.66], [0.399, 7.73, 15.068], [4.05, 3.232, 5.448], [2.06, 6.095, 9.541], [5.555, 2.891, 6.033], [9.689, 7.055, 14.209], [9.461, 0.794, 8.879], [3.743, 1.508, 9.005], [9.966, 0.881, 7.35], [6.95, 9.348, 10.656], [0.534, 10.145, 7.037], [2.902, 4.169, 6.181], [2.411, 9.718, 8.776], [6.13, 6.066, 10.134], [6.595, 4.036, 5.521], [4.598, 2.509, 12.62], [0.008, 2.388, 7.073], [7.302, 9.644, 13.109], [6.011, 4.892, 12.825], [3.937, 5.779, 11.569], [2.739, 7.992, 11.233], [0.559, 6.25, 8.888], [9.084, 4.483, 6.119], [6.314, 8.945, 12.097], [1.488, 8.949, 7.691], [4.729, 3.502, 10.074], [8.576, 0.774, 6.539], [6.12, 1.372, 5.858], [6.996, 5.216, 7.82], [7.029, 0.372, 6.794], [2.526, 6.361, 11.08], [2.605, 8.134, 6.805], [6.599, 0.377, 8.418], [6.583, 7.89, 6.348], [1.896, 2.305, 16.657], [4.999, 8.95, 18.059], [6.494, 5.742, 22.544], [1.575, 0.494, 20.738], [4.105, 4.176, 18.417], [2.686, 9.241, 21.02], [8.349, 4.051, 16.717], [9.352, 3.992, 20.539], [5.696, 0.891, 17.711], [1.233, 5.907, 15.899], [0.352, 2.27, 18.392], [9.76, 4.058, 18.221], [4.052, 2.244, 22.508], [1.2, 9.508, 16.001], [0.099, 0.491, 22.125], [4.105, 0.495, 20.544], [9.3, 2.244, 22.499], [2.689, 2.244, 21.028], [7.936, 5.741, 21.016], [9.299, 5.747, 22.495], [6.495, 9.237, 22.544], [0.344, 0.918, 16.204], [1.243, 2.242, 22.552], [5.35, 0.488, 22.129], [4.102, 3.991, 20.544], [2.688, 9.254, 18.992], [2.773, 0.248, 16.742], [6.821, 3.99, 20.737], [3.519, 7.5, 18.307], [5.349, 7.489, 22.122], [10.435, 9.202, 17.697], [5.35, 3.99, 22.13], [7.938, 2.241, 21.021], [2.307, 7.665, 16.724], [2.741, 5.669, 18.908], [1.572, 3.992, 20.738], [5.009, 6.122, 17.978], [8.257, 5.65, 18.914], [9.349, 7.491, 20.533], [6.822, 0.49, 20.734], [0.784, 4.007, 16.65], [6.43, 2.777, 15.191], [7.002, 2.336, 17.036], [0.097, 3.992, 22.127], [6.798, 9.544, 17.443], [2.686, 5.744, 21.022], [1.242, 5.744, 22.546], [9.354, 0.496, 20.537], [2.577, 2.304, 14.674], [4.1, 7.489, 20.538], [6.494, 2.238, 22.548], [3.898, 0.302, 18.397], [6.034, 3.8, 18.075], [1.63, 10.223, 14.119], [9.646, 0.653, 18.256], [9.26, 9.846, 14.726], [8.157, 0.618, 16.924], [7.669, 7.557, 17.277], [8.324, 2.329, 18.811], [0.097, 7.491, 22.119], [8.194, 9.398, 18.951], [1.569, 7.492, 20.727], [4.052, 9.24, 22.494], [7.936, 9.241, 21.014], [6.814, 5.653, 17.312], [6.602, 9.381, 15.514], [6.82, 7.491, 20.727], [1.244, 9.239, 22.544], [9.335, 7.555, 18.424], [9.301, 9.242, 22.489], [4.05, 5.744, 22.499], [2.735, 5.393, 14.839], [6.193, 5.371, 15.489], [10.219, 0.842, 13.717], [4.73, 9.519, 12.371], [0.011, 6.084, 17.784], [3.318, 0.871, 13.411], [7.74, 4.356, 14.429], [3.093, 2.227, 18.758], [4.389, 4.061, 14.582], [6.059, 7.387, 12.286], [3.634, 3.549, 16.63]]}, "structure_after_r2SCAN": {"cell_angstrom": [10.5, 10.5, 28.0], "elements": "O O Si O O O O Si Si O O Si O O O Si O O Si Si Si O O Si O O O Si O O Si Si O O O O O Si Si O O O Si Si O O Si O O Si O O O O O O O O O Si O Si Si O O O O Si Si O O Si Hf O O O Hf Hf O O O Hf O Hf O Hf Hf O O Hf Hf O O O O Hf O O O O Hf Hf O Hf Hf O O O O O O O O O Hf Hf Hf Hf O O O O O Hf O O Hf O O O O Hf O O O Hf Hf O O O Hf O O O O Lu O O Lu Lu O Lu O O", "tags": "1000101110101100011011011111001100111011010100010001010111100101000010001122121211112122222221222112121221121122111212221221111111121222112212211111111111", "positions_angstrom": [[9.638, 2.907, 10.487], [0.514, 7.755, 8.247], [7.578, 5.099, 6.285], [5.448, 2.96, 7.639], [10.044, 5.802, 14.545], [6.96, 9.418, 6.068], [9.855, 7.433, 12.442], [8.671, 3.358, 11.697], [2.517, 0.65, 9.573], [1.35, 4.02, 5.701], [8.31, 7.774, 14.447], [0.034, 3.964, 6.685], [1.24, 1.596, 9.618], [4.627, 9.402, 9.77], [3.249, 5.728, 5.931], [6.077, 6.374, 8.539], [7.47, 6.648, 5.711], [9.942, 6.247, 10.04], [10.215, 1.399, 10.208], [3.808, 7.034, 6.695], [5.574, 2.663, 11.208], [7.136, 3.144, 11.251], [5.039, 7.69, 5.866], [7.918, 9.364, 14.405], [1.252, 5.795, 11.915], [10.235, 0.623, 11.587], [5.726, 1.116, 10.723], [5.582, 6.012, 11.658], [6.71, 7.757, 7.972], [0.316, 5.029, 7.877], [5.992, 10.346, 9.78], [3.699, 9.298, 11.106], [4.504, 6.445, 8.069], [2.979, 3.756, 7.772], [8.968, 2.765, 13.179], [2.84, 0.203, 11.149], [9.006, 4.965, 12.026], [4.164, 3.02, 8.596], [10.152, 6.074, 11.627], [0.533, 8.038, 14.889], [4.05, 3.232, 5.448], [2.058, 6.114, 9.546], [5.555, 2.891, 6.033], [9.816, 7.334, 14.071], [9.461, 0.794, 8.879], [3.743, 1.508, 9.005], [9.966, 0.881, 7.35], [6.935, 9.311, 10.578], [0.534, 10.145, 7.037], [2.902, 4.169, 6.181], [2.411, 9.718, 8.776], [6.145, 6.097, 10.122], [6.595, 4.036, 5.521], [4.689, 2.59, 12.57], [0.008, 2.388, 7.073], [7.34, 9.757, 12.96], [6.046, 4.94, 12.744], [3.942, 5.833, 11.55], [2.724, 8.041, 11.238], [0.559, 6.25, 8.888], [9.084, 4.483, 6.119], [6.329, 8.972, 12.044], [1.488, 8.949, 7.691], [4.746, 3.528, 10.048], [8.576, 0.774, 6.539], [6.12, 1.372, 5.858], [6.996, 5.216, 7.82], [7.029, 0.372, 6.794], [2.519, 6.414, 11.081], [2.605, 8.134, 6.805], [6.599, 0.377, 8.418], [6.583, 7.89, 6.348], [2.038, 2.63, 16.518], [5.17, 9.306, 17.91], [6.679, 6.102, 22.326], [1.76, 0.854, 20.52], [4.272, 4.534, 18.205], [2.871, 9.601, 20.801], [8.504, 4.375, 16.507], [9.537, 4.353, 20.321], [5.865, 1.236, 17.545], [1.392, 6.215, 15.708], [0.512, 2.613, 18.202], [9.912, 4.401, 18.018], [4.237, 2.604, 22.29], [1.409, 9.754, 15.889], [0.285, 0.851, 21.907], [4.29, 0.855, 20.326], [9.486, 2.604, 22.281], [2.874, 2.604, 20.81], [8.121, 6.102, 20.798], [9.484, 6.107, 22.277], [6.681, 9.597, 22.326], [0.509, 1.187, 16.08], [1.428, 2.602, 22.334], [5.536, 0.849, 21.91], [4.288, 4.351, 20.326], [2.837, 9.614, 18.762], [3.016, 0.577, 16.475], [7.007, 4.35, 20.519], [3.704, 7.851, 18.117], [5.534, 7.849, 21.904], [10.612, 9.51, 17.523], [5.535, 4.35, 21.911], [8.123, 2.601, 20.803], [2.496, 7.992, 16.515], [2.907, 6.027, 18.691], [1.758, 4.352, 20.52], [5.165, 6.472, 17.748], [8.43, 5.994, 18.695], [9.535, 7.851, 20.314], [7.007, 0.851, 20.516], [0.946, 4.332, 16.469], [6.529, 3.069, 15.054], [7.154, 2.674, 16.88], [0.282, 4.352, 21.909], [6.958, 9.895, 17.273], [2.871, 6.104, 20.804], [1.427, 6.105, 22.328], [9.539, 0.856, 20.319], [2.661, 2.582, 14.51], [4.285, 7.85, 20.32], [6.68, 2.598, 22.33], [4.071, 0.649, 18.191], [6.194, 4.163, 17.894], [1.742, 10.433, 13.997], [9.814, 0.982, 18.034], [9.305, 10.128, 14.578], [8.31, 0.961, 16.725], [7.812, 7.914, 17.102], [8.499, 2.683, 18.605], [0.282, 7.852, 21.901], [8.385, 9.755, 18.743], [1.754, 7.852, 20.509], [4.237, 9.6, 22.276], [8.121, 9.601, 20.796], [6.968, 6.002, 17.097], [6.673, 9.668, 15.362], [7.005, 7.851, 20.508], [1.429, 9.599, 22.326], [9.49, 7.887, 18.218], [9.486, 9.603, 22.271], [4.236, 6.105, 22.281], [2.89, 5.69, 14.66], [6.355, 5.696, 15.295], [10.361, 1.096, 13.658], [4.755, 9.546, 12.352], [0.174, 6.426, 17.574], [3.492, 1.005, 13.492], [7.861, 4.607, 14.268], [3.238, 2.565, 18.546], [4.487, 4.277, 14.384], [6.09, 7.422, 12.286], [3.783, 3.853, 16.446]]}, "run_times": ["melt and quench of 2 cells with the learned potential PET-MAD, 64 runs (154 atoms): 1,735 to 4,875 s each on 4 vCPUs (AMD EPYC, Intel Xeon).", "r²SCAN relaxation, 128 runs (154 atoms): 93 to 988 s each on 16 vCPUs (AMD EPYC, Intel Xeon).", "HSE06 single point, 4 runs (154 atoms): 385 to 633 s each on 16 vCPUs (AMD EPYC, Intel Xeon)."]}